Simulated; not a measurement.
{"material": "Cu₃Au(111) on Nb₂O₅(110) (B-type pentoxide structure)", "family": "metal films on oxides and halides", "design": {"metal": "Cu3Au(111)", "substrate": "Nb2O5(110)"}, "interface": "Cu₃Au(111) on Nb₂O₅(110) (B-type pentoxide structure)", "metal_structure": "L1₂", "model": "A clean film on a clean face, at 0 K. It is strained to a common cell with at least six of its atoms to a layer, and never to a smaller one or a multiple of that, even where the two lattices match, so it usually meets the face at many different sites. The work of adhesion is the work to part them, or twice the metal's surface energy if that is less. The contact angle follows from it by the Young–Dupré equation.", "method": "r²SCAN+rVV10 with PAW at 450 eV, in the DFT code. The learned potential PET-MAD searched for the face's reconstruction and the film's placing, and DFT relaxed the lowest that it found, with the ceramic's lower half held and the film's outer layers rigid. There is no dipole correction. Each material's crystal and surface energy, and an insulator's band edges, were calculated once beforehand, and aren't among this design's timed runs.", "check_against_measurements": {"summary": "The work of adhesion was compared with published wetting, mostly read at second hand (Harding 1970, Ogino 1973, Li 1992, Gladkikh 2015, and others). Nearly all is of liquid drops, whose works were divided by 0.78, the median ratio of the liquids' measured tensions to the calculated surface energies. On 46 pairs, changes were 0.73 J/m² off, against 0.84 for predicting none, but changes of substrate alone were no better than predicting none, and Fe, Co and Ni on silica came out about 1 J/m² too low. So the least change is supported only for a change of metal. A single contact angle, fitted to all pairs, does better, at 0.60. Pairs that reacted in the laboratory were left out, though some are allowed here, such as Ti on MgO. The angle was not scored, and the height and the barrier are unchecked. Three pairs that were found later, on Y₂O₃ and BaTiO₃, were missed by 0.4 to 0.6 J/m², and leave those figures nearly as they are. Only 16 of the listed crystals were compared, so the rest are unchecked, as are films of Sb, Bi and compounds.", "properties": {"work of adhesion": {"bar": "missed, with an error in a change of 0.73 J/m² where at most 0.45 was allowed, and 73% of signs right where 80% were needed", "least_change_taken_as_resolved": "0.8 J/m²"}}, "failed": {"a work of adhesion's change between two substrates": "an error in a change of 0.68 J/m², against a bar of 0.45 and 0.60 for predicting no change"}}, "warnings": ["There is no Hubbard U, and no spin unless the metal is a magnet, so electrons that pass to the oxide's cations are poorly described.", "The film is perfectly ordered, and none of its elements is let gather at a face. Its contact angle is only formal."], "work_of_adhesion_J_per_m2": 0.92, "work_to_part_J_per_m2": 0.92, "work_to_part_before_sides_relax_J_per_m2": 1.18, "work_to_part_by_PET_MAD_J_per_m2": 0.64, "given_back_as_sides_relax_J_per_m2": {"film": 0.05, "ceramic": 0.2}, "contact_angle_degrees": 116, "metal_surface_energy_J_per_m2": 1.63, "ceramic_surface_energy_mean_of_both_faces_J_per_m2": 1.24, "first_layer_above_highest_ceramic_atom_angstrom": 2.12, "first_layer_to_nearest_ceramic_atom": {"Au–O": {"least_angstrom": 2.36, "mean_angstrom": 2.82, "film_atoms": 3, "film_atoms_near_the_least": 1, "near_means_within_angstrom": 0.35}, "Au–Nb": {"least_angstrom": 2.87, "mean_angstrom": 3.48, "film_atoms": 3, "film_atoms_near_the_least": 1, "near_means_within_angstrom": 0.35}, "Cu–O": {"least_angstrom": 2.05, "mean_angstrom": 2.83, "film_atoms": 9, "film_atoms_near_the_least": 3, "near_means_within_angstrom": 0.35}, "Cu–Nb": {"least_angstrom": 2.86, "mean_angstrom": 3.41, "film_atoms": 9, "film_atoms_near_the_least": 5, "near_means_within_angstrom": 0.35}}, "in_the_top_angstrom_of_a_cell_of_the_bare_face": "2 O and 1 Nb", "area_angstrom2": 73.6, "film_principal_strains": [0.0606, -0.033], "angle_as_laid_between_film_shortest_in_plane_bond_and_face_shortest_repeat_degrees": 0.0, "k_mesh": [5, 2, 1], "electron_barrier_with_HSE06_edges_eV": 1.28, "ceramic_HSE06_gap_on_its_mesh_eV": 4.18, "barrier_range_over_the_middle_atoms_eV": 0.67, "barrier_definition": "The bulk's HSE06 conduction edge, lined up on the electrostatic potential at the slab's middle atoms, less the slab's r²SCAN+rVV10 Fermi level. The range is the span of those atoms' line-ups. That span is between single sites of a thin, relaxed slab, and isn't the mean's error. In 173 test designs the innermost atoms alone moved the mean by at most about 0.25 eV.", "bulk_HSE06_and_r2SCAN_edges_seconds_on_16_CPUs": 34, "crystals": ["Nb₂O₅ is indexed in C2/c, with a = 12.775 Å, b = 4.868 Å, c = 5.549 Å, β = 105.1°, as DFT relaxed it. It started from the Crystallography Open Database's entry 1528678, which PET-MAD relaxed first.", "Cu₃Au is indexed in Pm-3m, with a = 3.716 Å, as DFT relaxed it. It started from the Crystallography Open Database's entry 9013496, which PET-MAD relaxed first."], "structure_relaxed_by_PET_MAD": {"cell_angstrom": [[5.549, 0.0, 0.0], [2.229, 13.261, 0.0], [0.0, 0.0, 27.947]], "elements": ["O", "O", "Nb", "Nb", "O", "O", "O", "O", "O", "O", "Nb", "Nb", "O", "O", "O", "O", "Nb", "Nb", "O", "O", "O", "O", "O", "O", "Nb", "Nb", "O", "O", "O", "O", "Nb", "Nb", "O", "O", "O", "O", "O", "O", "Nb", "Nb", "O", "O", "O", "O", "Nb", "Nb", "O", "O", "O", "O", "O", "O", "Nb", "Nb", "O", "O", "Cu", "Cu", "Cu", "Cu", "Cu", "Cu", "Cu", "Cu", "Cu", "Au", "Au", "Au", "Cu", "Cu", "Cu", "Cu", "Cu", "Cu", "Cu", "Cu", "Cu", "Au", "Au", "Au", "Cu", "Cu", "Cu", "Cu", "Cu", "Cu", "Cu", "Cu", "Cu", "Au", "Au", "Au", "Cu", "Cu", "Cu", "Cu", "Cu", "Cu", "Cu", "Cu", "Cu", "Au", "Au", "Au"], "positions_angstrom": [[5.2, 4.59, 5.5], [3.54, 11.22, 5.5], [5.746, 2.82, 6.123], [4.086, 9.451, 6.123], [0.238, 0.98, 5.635], [4.127, 7.611, 5.635], [2.701, 0.565, 6.574], [6.59, 7.196, 6.574], [1.877, 3.055, 6.653], [5.766, 9.686, 6.653], [4.892, 6.073, 6.728], [3.232, 12.704, 6.728], [4.564, 2.692, 7.504], [2.904, 9.323, 7.504], [3.436, 5.454, 7.614], [7.324, 12.084, 7.614], [2.927, 1.779, 7.975], [6.816, 8.409, 7.975], [6.145, 5.135, 8.11], [4.485, 11.765, 8.11], [1.062, 0.92, 8.455], [4.951, 7.551, 8.455], [3.86, 0.566, 9.093], [2.2, 7.197, 9.093], [2.033, 5.09, 9.238], [5.922, 11.721, 9.238], [2.501, 3.235, 9.247], [6.39, 9.866, 9.247], [5.32, 2.898, 10.313], [3.655, 9.53, 10.304], [0.147, 1.105, 10.186], [4.031, 7.737, 10.184], [3.906, 5.549, 10.288], [2.248, 12.164, 10.288], [1.163, 5.246, 10.983], [5.05, 11.855, 10.982], [1.664, 1.039, 11.248], [5.537, 7.685, 11.266], [4.818, 4.432, 11.495], [3.169, 11.06, 11.499], [4.413, 0.712, 11.763], [2.735, 7.372, 11.779], [3.271, 3.544, 12.2], [7.16, 10.126, 12.184], [2.857, 0.148, 12.53], [1.186, 6.784, 12.538], [6.002, 3.191, 12.936], [4.328, 9.818, 12.924], [5.058, 5.646, 12.875], [3.399, 12.281, 12.876], [1.998, 5.402, 13.85], [5.87, 11.995, 13.858], [2.06, 3.465, 13.6], [5.954, 10.065, 13.569], [2.614, 1.523, 13.838], [6.39, 8.087, 13.945], [5.937, 7.734, 15.892], [8.839, 3.319, 16.178], [8.529, 12.139, 16.056], [10.071, 9.845, 16.168], [7.502, 5.462, 15.88], [7.125, 14.265, 16.172], [8.889, 7.704, 16.105], [6.239, 3.283, 16.163], [11.382, 12.089, 15.89], [7.36, 9.897, 16.079], [10.264, 5.446, 15.998], [9.856, 14.316, 16.074], [8.673, 9.252, 18.234], [6.098, 4.851, 18.158], [11.275, 13.666, 18.166], [7.184, 11.499, 18.157], [10.198, 7.058, 18.126], [7.564, 2.593, 18.24], [5.933, 9.253, 18.196], [8.851, 4.883, 18.164], [8.516, 13.673, 18.178], [9.994, 11.474, 18.157], [7.363, 7.046, 18.094], [4.774, 2.645, 18.204], [11.366, 10.819, 20.302], [8.774, 6.398, 20.302], [8.41, 15.239, 20.302], [7.296, 8.608, 20.302], [10.252, 4.188, 20.302], [9.888, 13.029, 20.302], [8.592, 10.819, 20.302], [6.0, 6.398, 20.302], [11.184, 15.239, 20.302], [10.07, 8.608, 20.302], [7.478, 4.188, 20.302], [7.114, 13.029, 20.302], [5.939, 7.872, 22.447], [8.895, 3.451, 22.447], [8.531, 12.292, 22.447], [10.009, 10.082, 22.447], [7.417, 5.661, 22.447], [7.053, 14.502, 22.447], [8.713, 7.872, 22.447], [6.121, 3.451, 22.447], [11.306, 12.292, 22.447], [7.235, 10.082, 22.447], [10.191, 5.661, 22.447], [9.827, 14.502, 22.447]]}, "structure_relaxed_by_DFT": {"cell_angstrom": [[5.549, 0.0, 0.0], [2.229, 13.261, 0.0], [0.0, 0.0, 27.947]], "elements": ["O", "O", "Nb", "Nb", "O", "O", "O", "O", "O", "O", "Nb", "Nb", "O", "O", "O", "O", "Nb", "Nb", "O", "O", "O", "O", "O", "O", "Nb", "Nb", "O", "O", "O", "O", "Nb", "Nb", "O", "O", "O", "O", "O", "O", "Nb", "Nb", "O", "O", "O", "O", "Nb", "Nb", "O", "O", "O", "O", "O", "O", "Nb", "Nb", "O", "O", "Cu", "Cu", "Cu", "Cu", "Cu", "Cu", "Cu", "Cu", "Cu", "Au", "Au", "Au", "Cu", "Cu", "Cu", "Cu", "Cu", "Cu", "Cu", "Cu", "Cu", "Au", "Au", "Au", "Cu", "Cu", "Cu", "Cu", "Cu", "Cu", "Cu", "Cu", "Cu", "Au", "Au", "Au", "Cu", "Cu", "Cu", "Cu", "Cu", "Cu", "Cu", "Cu", "Cu", "Au", "Au", "Au"], "positions_angstrom": [[5.2, 4.59, 5.5], [3.54, 11.22, 5.5], [5.746, 2.82, 6.123], [4.086, 9.451, 6.123], [0.238, 0.98, 5.635], [4.127, 7.611, 5.635], [2.701, 0.565, 6.574], [6.59, 7.196, 6.574], [1.877, 3.055, 6.653], [5.766, 9.686, 6.653], [4.892, 6.073, 6.728], [3.232, 12.704, 6.728], [4.564, 2.692, 7.504], [2.904, 9.323, 7.504], [3.436, 5.454, 7.614], [7.324, 12.084, 7.614], [2.927, 1.779, 7.975], [6.816, 8.409, 7.975], [6.145, 5.135, 8.11], [4.485, 11.765, 8.11], [1.062, 0.92, 8.455], [4.951, 7.551, 8.455], [3.86, 0.566, 9.093], [2.2, 7.197, 9.093], [2.033, 5.09, 9.238], [5.922, 11.721, 9.238], [2.501, 3.235, 9.247], [6.39, 9.866, 9.247], [5.342, 2.911, 10.282], [3.671, 9.545, 10.271], [0.149, 1.104, 10.189], [4.026, 7.741, 10.186], [3.904, 5.545, 10.268], [2.246, 12.159, 10.271], [1.166, 5.236, 10.958], [5.055, 11.85, 10.961], [1.66, 1.026, 11.232], [5.53, 7.674, 11.244], [4.811, 4.419, 11.484], [3.159, 11.047, 11.496], [4.41, 0.715, 11.728], [2.725, 7.379, 11.741], [3.273, 3.539, 12.151], [7.174, 10.125, 12.169], [2.876, 0.124, 12.537], [1.196, 6.766, 12.541], [5.96, 3.194, 12.94], [4.299, 9.825, 12.916], [5.052, 5.652, 12.854], [3.394, 12.292, 12.856], [1.998, 5.399, 13.803], [5.866, 11.994, 13.824], [2.042, 3.456, 13.557], [5.934, 10.052, 13.548], [2.625, 1.529, 13.79], [6.379, 8.083, 13.892], [5.909, 7.761, 15.872], [8.831, 3.329, 16.132], [8.51, 12.152, 16.017], [10.06, 9.868, 16.128], [7.501, 5.469, 15.86], [7.126, 14.294, 16.107], [8.89, 7.725, 16.052], [6.238, 3.296, 16.125], [11.395, 12.109, 15.875], [7.348, 9.906, 16.044], [10.263, 5.462, 15.953], [9.841, 14.326, 16.036], [8.671, 9.265, 18.166], [6.095, 4.859, 18.108], [11.279, 13.675, 18.097], [7.177, 11.498, 18.115], [10.188, 7.061, 18.081], [7.558, 2.598, 18.19], [5.92, 9.262, 18.149], [8.84, 4.89, 18.112], [8.503, 13.684, 18.134], [9.981, 11.492, 18.107], [7.359, 7.059, 18.027], [4.762, 2.658, 18.138], [11.351, 10.826, 20.223], [8.759, 6.405, 20.223], [8.395, 15.246, 20.223], [7.28, 8.615, 20.223], [10.237, 4.195, 20.223], [9.873, 13.036, 20.223], [8.577, 10.826, 20.223], [5.984, 6.405, 20.223], [11.169, 15.246, 20.223], [10.055, 8.615, 20.223], [7.462, 4.195, 20.223], [7.099, 13.036, 20.223], [5.924, 7.879, 22.368], [8.88, 3.458, 22.368], [8.516, 12.299, 22.368], [9.994, 10.089, 22.368], [7.402, 5.668, 22.368], [7.038, 14.509, 22.368], [8.698, 7.879, 22.368], [6.106, 3.458, 22.368], [11.29, 12.299, 22.368], [7.22, 10.089, 22.368], [10.176, 5.668, 22.368], [9.812, 14.509, 22.368]]}, "run_times": ["search of a film's placings with PET-MAD (104 atoms): 65 s on 16 vCPUs (Intel Xeon).", "r²SCAN+rVV10 relaxation of a slab, 5 runs (48 to 104 atoms): 57 to 387 s each on 16 vCPUs (AMD EPYC, Intel Xeon).", "r²SCAN+rVV10 levels of a slab (104 atoms): 126 s on 16 vCPUs (Intel Xeon)."]}